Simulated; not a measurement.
{"formula": "Ag2CuCl2F", "space_group": "Cmc2_1", "property": "relaxed structure and formation energy", "method": {"name": "r²SCAN+rVV10", "program": "dft", "known_error": "On layered crystals in our tests, it missed measured formation enthalpies by 0.08 eV per atom and volumes by 1.9% on average. Its competing phases and elements may have used any of our builds. Put on one zero, their energies agreed within 0.13 meV per atom in nine of ten, but about one magnetic run in fifty ended in another state."}, "notes": ["The hull is built from a list of measured and predicted phases of these elements, in the same method. Most of those were relaxed by a learned potential and then loosely by DFT, which in a few left the potential's cell as it was.", "In our tests the cohesive energies of 22 transition metals missed by 0.4 eV per atom on average, and a compound carries its elements' errors in proportion.", "The formation energy is relative to fcc Ag, fcc Cu, Cl₂ molecules and F₂ molecules.", "Our list of phases has no other structure of this formula, so none was compared.", "r²SCAN binds monovalent Cu in halides too weakly against divalent Cu and the metal, by 0.3 to 0.5 eV for each Cu atom in our tests against measurement. So it makes the real CuCl, CuBr and CuI unstable, and halides with less Cu too stable.", "r²SCAN+rVV10 puts Cu's and Ag's filled d levels too high, so such a compound's gap is typically 1 to 2 eV too narrow, and can close."], "structure": {"cell": {"a": 13, "b": 5.941, "c": 5.546}, "sites": [["Ag", "8b", 0.1101, 0.1153, 0], ["Cu", "4a", 0, 0.2953, 0.4223], ["Cl", "8b", 0.1701, 0.2881, 0.4103], ["F", "4a", 0, 0.363, 0.8064]], "relaxed_in": "r²SCAN+rVV10", "before_relaxation": {"source": "a calculated one from the Alexandria database", "space_group": "Cmc2_1", "cell": {"a": 13.575, "b": 6.141, "c": 5.768}, "sites": [["Ag", "8b", 0.1055, 0.1054, 0], ["Cu", "4a", 0, 0.3013, 0.4133], ["Cl", "8b", 0.1635, 0.2784, 0.3878], ["F", "4a", 0, 0.3544, 0.8025]]}}, "values": {"formation_energy_eV_per_atom": -0.815, "energy_above_hull_meV_per_atom": 97, "cohesive_energy_eV_per_atom": 3.15, "band_gap_eV": 1.07, "gap_is_direct": true, "least_direct_gap_eV": 1.07, "density_g_per_cm3": 5.72, "volume_Å3_per_atom": 17.85, "magnetic_order": "none", "dimensions_of_bonding": 3, "is_polar": true, "nearest_neighbours_Å": {"Cu–F": 2.13, "Cu–Cl": 2.21, "Ag–F": 2.32}, "neighbours": {"Ag": "1 F at 2.32 Å, 3 Cl (1 at 2.57, 1 at 2.62 and 1 at 2.96 Å), 2 Cu at 2.86 and 2.95 Å and 3 Ag (1 at 2.86 and 2 at 3.09 Å) [1 more Cl at 3.52 Å]", "Cu": "2 F at 2.13 and 2.17 Å, 2 Cl at 2.21 Å and 4 Ag (2 at 2.86 and 2 at 2.95 Å)", "Cl": "1 Cu at 2.21 Å and 3 Ag (1 at 2.57, 1 at 2.62 and 1 at 2.96 Å)", "F": "2 Cu at 2.13 and 2.17 Å and 2 Ag at 2.32 Å"}, "shortest_distances_of_other_pairs_Å": {"Cu–Cu": 3.69}, "lowest_mixture_of_other_formulas": [{"formula": "AgCl", "space_group": "Fm-3m", "share_of_atoms": 0.667, "formation_energy_eV_per_atom": -0.673, "structure_is_from": "the Materials Project"}, {"formula": "CuF2", "space_group": "P2_1/c", "share_of_atoms": 0.25, "formation_energy_eV_per_atom": -1.855, "structure_is_from": "the Materials Project"}, {"formula": "Cu", "share_of_atoms": 0.083}], "energy_above_that_mixture_meV_per_atom": 97}, "notes_on_the_results": {"notes": ["DFT reaches this structure both by itself and after a learned potential has taken the relaxation's first steps. No distortion of lower symmetry was looked for, except any that an order of spins or orbitals brings, so the crystal may be unstable against one.", "Through its 3 Cl and 1 F, Ag shares corners with 7 Ag (Ag–F/Cl–Ag 73 to 121°) and 5 Cu. Through its 2 Cl and 2 F, Cu shares corners with 10 Ag and 2 Cu (Cu–F–Cu 118°).", "The crystal's strongest bonds, judged by their lengths, formed layers before its relaxation, and now form a three-dimensional network. A bond that joins them, Ag–Cl, has shortened from 3.28 to 2.96 Å.", "No lower state came from starting with parallel or opposed spins.", "The band gap is direct, at Γ. The valence bands are as high at a point near k = (0.34, 0, 0), to within 0.01 eV. Here k is in the reciprocal axes of the conventional cell."]}, "run_times": {"relaxation_and_ground_state": ["The learned potential PET-MAD, first guess at the structure, which DFT may not use (12 atoms): 16 s on 4 vCPUs (AMD EPYC).", "r²SCAN+rVV10 single point, 5 runs (12 atoms): from 6 s (36 k-points, light settings) to 25 s (36 k-points, spin-polarised, light settings) on 4 vCPUs (Intel Xeon), summing to 91 s.", "r²SCAN+rVV10 relaxation, 2 runs (12 atoms): 20 s (36 k-points, 5 steps) and 28 s (48 k-points, 9 steps) on 4 vCPUs (Intel Xeon).", "r²SCAN+rVV10 relaxation (12 atoms, 200 k-points, 2 steps): 11 s on 16 vCPUs (Intel Xeon).", "r²SCAN+rVV10 single point with band energies (12 atoms, 48 k-points, bands at 58 k-points): 10 s on 16 vCPUs (Intel Xeon).", "r²SCAN+rVV10 single point with band energies (12 atoms, 48 k-points, bands at 12 k-points): 10 s on 4 vCPUs (Intel Xeon).", "Together these used 17 vCPU-minutes."]}}